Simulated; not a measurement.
{"formula": "Y2PdZn16", "space_group": "R3m", "property": "plasma frequency and Fermi velocity", "method": {"name": "r²SCAN", "program": "The DFT code and BoltzTraP2 26.3.1", "known_error": "In our tests on 28 metals, its plasma frequencies missed the measured ones by 13% in the median and were mostly too high, most of all in the magnets Fe and FeSn, at 1.7 and 2.6 times the measured."}, "notes": ["BoltzTraP2 interpolated the bands from 3984 irreducible k-points. The sums over the Fermi surface are at 300 K, without spin–orbit coupling. The plasma frequency is Drude's, unscreened. All electrons are taken to have one mean free path λ, which isn't calculated. Correlations that make electrons heavier are left out."], "structure": {"cell": {"a": 8.855, "c": 12.984}, "sites": [["Y", "3a", 0, 0, 0], ["Y", "3a", 0, 0, 0.3271], ["Pd", "3a", 0, 0, 0.5642], ["Zn", "3a", 0, 0, 0.7654], ["Zn", "9b", 0.1641, 0.8359, 0.1482], ["Zn", "9b", 0.1653, 0.8347, 0.4947], ["Zn", "9b", 0.1714, 0.8286, 0.8427], ["Zn", "18c", 0.0412, 0.3742, 0.3276]], "relaxed_in": "r²SCAN", "starting_structure": "a calculated one from the Alexandria database"}, "values": {"plasma_frequency_eV": 3.7, "rms_fermi_velocity_1e5_m_per_s": 4.83, "resistivity_times_mean_free_path_1e-16_ohm_m2": 19.0, "lowest_plasma_frequency_eV": 3.52, "highest_plasma_frequency_eV": 4.05, "resistivity_times_mean_free_path_along_best_axis_1e-16_ohm_m2": 16.1, "resistivity_times_mean_free_path_along_worst_axis_1e-16_ohm_m2": 21.0}, "ground_state": {"method": "r²SCAN", "program": "dft", "energy_above_hull_meV_per_atom": 0, "magnetic_order": "none"}, "notes_on_the_results": {"notes": ["The plasma frequency is 3.52 eV in the ab plane and 4.05 along c, with a root mean square of 3.70. On their own k-mesh, these sums have 0.35 states per eV and atom at the Fermi level.", "The resistivity times λ is 21.0 × 10⁻¹⁶ Ω m² in the ab plane and 16.1 along c, with a harmonic mean of 19.0."]}, "run_times": {"this_property": ["r²SCAN single point with band energies, 13 runs (19 atoms, 175 k-points): from 21 s (bands at 44 k-points) to 4.8 min (bands at 1,572 k-points) on 16 vCPUs (AMD EPYC), summing to 27 min.", "BoltzTraP2, band interpolation and Boltzmann transport, 5 runs (19 atoms): from 3 s (5 bands, 44 irreducible k-points) to 19 s (6 bands, 1,572 irreducible k-points) on 4 vCPUs (AMD EPYC), summing to 36 s.", "BoltzTraP2, band interpolation and Boltzmann transport (19 atoms, 6 bands, 3,984 irreducible k-points): 82 s on 32 vCPUs (AMD EPYC).", "Together these used 7.9 vCPU-hours."]}}